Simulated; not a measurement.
{"formula": "KAlSb4", "space_group": "Pnma", "property": "orbital make-up of the electronic states", "method": {"name": "r²SCAN+rVV10, with Löwdin's projections of the states", "program": "our DFT code", "known_error": "In our tests on 61 crystals, our DFT code and VASP agreed within 0.05 eV on a centre and 1 point on a share nine times in ten, but another choice of orbitals often changes a share by 10 to 60% of itself, and typically moves a centre by 0.1 eV, or by 0.3 for an early metal's d and 0.7 for a metal's p."}, "notes": ["Our DFT code projects the states on free atoms' orbitals, made orthogonal by Löwdin's method, and our own script averages over energy, so counts and shares are approximate.", "A shell's centre is the mean energy of the middle 80% of its filled states, over all its element's atoms, and its marks are the means around their 10% and 90% points. Its count includes its share of the bonds, so a formally empty shell has one too.", "Energies are from the valence-band top, and states are counted down to −17 eV. A shell may have gaps between its marks, so its centre is a mean and needn't be a level. Weight in a distant band can pull a mark far out, and the centre too.", "The shares of the highest filled and the lowest empty state are means over any states that are degenerate with them. Those within 0.3 eV can differ, since a flatter band nearby can outweigh that state.", "The rest of the states lies in shells that aren't named, such as most elements' outer s, or in no orbital, as between the atoms. Most metals' empty p shells aren't projected on, so their neighbours' counts and shares take in part of that weight.", "These states are calculated without spin–orbit coupling, which would split Sb 5p.", "The remaining notes are on the crystal's structure and ground state.", "Without spin–orbit coupling, a narrow gap in r²SCAN+rVV10 of a compound of Sb, Te, Hg or Tl can be too wide as well as too narrow."], "structure": {"cell": {"a": 10.4, "b": 4.229, "c": 17.908}, "sites": [["K", "4c", 0.1797, 0.25, 0.0661], ["Al", "4c", 0.315, 0.25, 0.8689], ["Sb", "4c", 0.0344, 0.25, 0.5504], ["Sb", "4c", 0.3333, 0.25, 0.4005], ["Sb", "4c", 0.3818, 0.25, 0.7244], ["Sb", "4c", 0.4353, 0.25, 0.253]], "relaxed_in": "r²SCAN+rVV10", "starting_structure": "a calculated one from the Materials Project"}, "values": {"filled_shells": {"K 3p": {"electrons_per_atom": 6.0, "centre_eV": -14.73, "lower_mark_eV": -14.8, "upper_mark_eV": -14.7}, "Al 3p": {"electrons_per_atom": 2.0, "centre_eV": null, "lower_mark_eV": null, "upper_mark_eV": -1.0}, "Sb 5s": {"electrons_per_atom": 1.7, "centre_eV": -9.03, "lower_mark_eV": -11.3, "upper_mark_eV": -4.6}, "Sb 5p": {"electrons_per_atom": 3.4, "centre_eV": -2.53, "lower_mark_eV": -6.1, "upper_mark_eV": -0.9}}, "shares_within_0.3_eV_of_the_valence_band_top_percent": {"Sb 5p": 84, "Sb 5s": 9, "Al 3p": 3, "the rest": 4}, "shares_within_0.3_eV_of_the_conduction_band_bottom_percent": {"Sb 5p": 69, "Sb 5s": 17, "Al 3p": 5, "the rest": 9}, "shares_of_the_highest_filled_state_percent": {"Sb 5p": 85, "Sb 5s": 11, "Al 3p": 1, "the rest": 4}, "shares_of_the_lowest_empty_state_percent": {"Sb 5p": 67, "Sb 5s": 24, "Al 3p": 3, "the rest": 5}}, "ground_state": {"method": "r²SCAN+rVV10", "program": "our DFT code", "energy_above_hull_meV_per_atom": 0, "magnetic_order": "none"}, "notes_on_the_results": {"notes": ["Part of Al 3p lies far down, among the s bands, which pull its lower mark down to −10.2 eV, and can pull its centre too, which comes out at −4.02 eV, so neither is given as a value.", "The highest energy at which K 3p holds most of the states is −14.67 eV, and the next band begins 2.70 eV above that."]}, "run_times": {"this_property": ["Our DFT code, r²SCAN+rVV10 single point with density of states (24 atoms, 63 k-points, 312-point k-mesh for the density of states): 95 s on 16 vCPUs (AMD EPYC)."]}}